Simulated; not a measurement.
{"step": "CH3C(CH2)CH2* → tmm* + H*", "abbreviations": {"tmm": "trimethylenemethane, C4H6"}, "face": "tetragonal MoSi₂(112)", "about": "Part of a network of reactions for the thermal atomic layer deposition of MoSi2 on itself. The slab was cut from the crystal at rev-vdW-DF2's lattice (a = 3.215, c = 7.867 Å), and is 8.3 Å thick, with its lowest 57% of atoms held and Si outermost. In rev-vdW-DF2 it had the lowest surface energy of 19 endings of 9 low-index faces that aren't polar, each in its smallest cell, at chemical potentials midway between those of the film's equilibria with its two neighbouring solids. In rev-vdW-DF2's tests of this slab with Cl, CO and an adatom, a finer k-mesh than the energies' moved an energy of adsorption by up to 0.02 eV (1.8%), a wider cell (where the site was the same) by 0.03 eV (2.3%), and more held layers by 0.09 eV (7.4%), where the percentages are of those energies' mean size. Its outer atoms shift off their symmetric places, in patterns that lie within 0.02 eV a cell of one another. The film is taken to be this form of the crystal, though it may grow in another, or be amorphous.", "method": "Plane-wave PAW DFT in our DFT code. rev-vdW-DF2 made the structures and vibrations, from starts that learned potentials proposed, and r²SCAN+rVV10, optB88-vdW and RPBE are single points on those structures. optB88-vdW is close kin to rev-vdW-DF2, so their agreement shows little, and RPBE has no dispersion, so it binds large fragments too weakly. A star marks what is adsorbed. Each fragment is alone in its cell on a clean face, where a film that grows is crowded and rough. Energies are electronic, with no zero-point energy unless they say so. The slab is Mo24Si60, with its lowest 48 atoms held, in a cell of 1.24 nm² by 25 Å, with a dipole correction. Its k-mesh is 2×2 shifted for structures and 3×3 for energies, which are extrapolated from a Gaussian smearing of 0.2 eV. Each energy had a search for lower electronic states. rev-vdW-DF2's also tested for a magnet, and the other methods have spin only where it found one. Wavenumbers are with the slab held still, so by the reduced mass the stretch of a bond to one of its atoms is too low, by up to about half where that atom is much the lighter. Reactants and products are each at their lowest found, and apart, from runs that aren't among those timed here. Atoms count as bonded within 1.22 times the sum of their covalent radii plus 0.1 Å, and hollows of different stacking aren't told apart.", "search": "The learned potential PET-MAD began 18 scans and 40 guesses with the bonds half made, and refined the lowest, which it also tried at 24 other places. Another learned potential climbed from 32 copies of the lowest tops. DFT tried 3 of the lowest paths, and a lower one may exist. Moves between sites and conformers are taken to be faster than the step. One calculator jumped between all these structures, which is the likely cause of any warning on its trajectory's energy.", "known_errors": ["Against 15 barriers of small molecules on Ru, Rh, Ir and NiAl, derived from measurements (three are those of functionals that match molecular beams, one of them RPBE), the mean absolute error was 0.41 eV (46% of the mean size) in rev-vdW-DF2, 0.50 (55%) in r²SCAN+rVV10, 0.35 (39%) in optB88-vdW and 0.16 (18%) in RPBE. On average rev-vdW-DF2 put the 7 from the gas 0.56 eV (77%) too low, the 5 splittings on the surface 0.29 eV (31%) too low and the 3 recombinations 0.28 eV (22%) too high. In rev-vdW-DF2, 29 differences between them of over 0.2 eV (0.87 on average) were 58% off, and 86% had the right sign. So rev-vdW-DF2 missed our pass mark (0.2 eV and 25%, with differences under 50% off and 85% right in sign). RPBE met it. Trends between faces are barely tested. No measured case had a halogen, a precursor or a large ligand, or was on Mo or a silicide.", "A random 162 steps were searched again on PET-MAD alone, about three times as hard and from another seed. In rev-vdW-DF2 its top was over 0.1 eV lower (about 14% of a typical barrier) in 24, and that much higher in 11. Only 10 of the lower ones were converged saddles that lead to the products, and those were at most 0.5 eV lower.", "As a test of the program alone, VASP made r²SCAN+rVV10 single points on the same structures for 1099 steps of smaller fragments without spin. Its barriers differed from our DFT code's by a mean 0.004 eV (0.6% of their mean size), and by at most 0.03."], "outcome": "The top is a saddle that was converged on DFT's forces, with a negative curvature along its mode. DFT relaxations from its two sides gave the structures before and after it. Those could stop at 0.05 eV/Å, so either may be a shelf and no true minimum.", "top_above_the_reactants_eV": {"rev-vdW-DF2": 0.92, "r²SCAN+rVV10": 0.96, "optB88-vdW": 0.85, "RPBE": 0.86, "range": "0.11 eV, 12% of their mean size (0.11 eV without RPBE)"}, "reaction_energy_eV": {"rev-vdW-DF2": -0.18, "r²SCAN+rVV10": -0.25, "optB88-vdW": -0.25, "RPBE": -0.27, "range": "0.09 eV, 38% of their mean size (0.07 eV without RPBE)", "signs": "agree"}, "rates": {"about": "By transition-state theory, at kT/h over the highest in free energy of the top and the two sides, with no tunnelling, diffusion or count of equivalent paths. Where two fragments meet, a constant is per site, and is to be multiplied by both coverages. The adsorbate's atoms vibrate harmonically on a rigid slab, with imaginary modes and those under 50 cm⁻¹ raised to that, which understates the entropy of what is loosely bound.", "°C": [200, 300, 400], "forward": {"rev-vdW-DF2_zero_point_change_to_the_top_eV": -0.15, "rev-vdW-DF2_prefactor_over_the_top_at_300_°C_per_s": "5.0e+12", "log10_rate_constant_per_s": {"rev-vdW-DF2": [4.4, 5.9, 7.0], "r²SCAN+rVV10": [4.0, 5.6, 6.7], "optB88-vdW": [5.2, 6.6, 7.5], "RPBE": [5.1, 6.4, 7.4], "range": [1.2, 1.0, 0.8], "range_without_RPBE": [1.2, 1.0, 0.8]}}, "backward": {"rev-vdW-DF2_zero_point_change_to_the_top_eV": -0.05, "rev-vdW-DF2_prefactor_over_the_top_at_300_°C_per_s": "2.7e+12", "log10_rate_constant_per_s": {"rev-vdW-DF2": [1.2, 3.2, 4.6], "r²SCAN+rVV10": [0.1, 2.2, 3.8], "optB88-vdW": [1.2, 3.2, 4.6], "RPBE": [1.0, 3.0, 4.4], "range": [1.1, 1.0, 0.8], "range_without_RPBE": [1.1, 1.0, 0.8]}}}, "in_rev-vdW-DF2": {"apart": {"CH3C(CH2)CH2*": "C to 1 Si (×3)", "tmm*": "C to 1 Si (×2)", "H*": "H to 1 Si"}, "along_the_path": {"before": {"eV_against_the_top_on_the_structures_mesh": -0.47, "parting_C8–H11_Å": 1.1, "bonded": "C to 1 Si (×2)"}, "top": {"eV_against_the_top_on_the_structures_mesh": 0.0, "parting_C8–H11_Å": 1.49, "bonded": "C to 1 Si (×2); H to 1 Si"}, "after": {"eV_against_the_top_on_the_structures_mesh": -0.57, "parting_C8–H11_Å": 3.01, "bonded": "C to 1 Si (×2); H to 1 Si"}}, "at_the_top": {"bonds_to_the_slab_Å": {"C1–Si(s)": [1.97], "C5–Si(s)": [1.99], "H11–Si(s)": [1.68]}, "own_bonds_Å": {"C1–C4": 1.49, "C4–C5": 1.48, "C4–C8": 1.4}, "bader_charge_e": -1.27, "bader_charges_e": {"C1": -0.56, "C4": 0.0, "C5": -0.54, "C8": -0.07}, "work_function_eV": {"clean": 4.58, "with_it": 4.12}, "largest_move_of_a_slab_atom_Å": 0.75, "wavenumbers_cm-1": "983i 130 139 154 290 374 388 435 491 564 627 726 755 796 855 936 1025 1036 1052 1073 1090 1244 1275 1368 1390 1421 1503 2925 2939 2992 3008 3015 3097", "structure_Å": "C1 0.00 0.00 2.07; H2 -0.73 -0.69 2.52; H3 -0.18 1.02 2.46; C4 1.40 -0.43 2.31; C5 2.50 0.52 2.02; H6 2.23 1.55 2.31; H7 3.43 0.23 2.52; C8 1.73 -1.72 2.73; H9 0.92 -2.40 3.03; H10 2.67 -1.86 3.26; H11 2.28 -2.52 1.60; Si(s) -0.36 0.11 0.15; Si(s) 2.96 0.73 0.10; Si(s) 2.72 -3.09 0.08"}}, "run_times": ["a search for a fragment's poses with the learned potential PET-MAD (95 atoms): 625 s on 16 vCPUs (AMD EPYC).", "a search for a step's saddles with the learned potential PET-MAD (95 atoms): 1,095 s on 16 vCPUs (AMD EPYC).", "rev-vdW-DF2 search for a saddle and its ends in our DFT code, with the learned potential PET-MAD choosing the steps, 2 runs (95 atoms): 321 to 963 s each on 16 vCPUs (AMD EPYC).", "rev-vdW-DF2 relaxation of a slab in our DFT code (84 atoms): 23 s on 16 vCPUs (AMD EPYC).", "rev-vdW-DF2 single point on a slab in our DFT code, with a search for lower electronic states, 3 runs (84 to 95 atoms): 16 to 369 s each on 16 vCPUs (AMD EPYC, Intel Xeon).", "r²SCAN+rVV10 single point on a slab in our DFT code, with a search for lower electronic states, 2 runs (84 to 95 atoms): 92 to 196 s each on 16 vCPUs (AMD EPYC).", "optB88-vdW single point on a slab in our DFT code, with a search for lower electronic states, 2 runs (84 to 95 atoms): 29 to 48 s each on 16 vCPUs (AMD EPYC).", "RPBE single point on a slab in our DFT code, with a search for lower electronic states, 2 runs (84 to 95 atoms): 37 to 41 s each on 16 vCPUs (AMD EPYC).", "searches for saddles and their ends with a learned potential, and not DFT (95 atoms): 23 s on one shared H100.", "rev-vdW-DF2 force constants of an adsorbate by finite differences in our DFT code, 2 runs (95 atoms): 324 to 1,493 s each on 16 vCPUs (AMD EPYC, Intel Xeon)."]}